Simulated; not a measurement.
{"formula": "Mn3TiO8", "space_group": "P6_3mc", "property": "orbital make-up of the electronic states", "method": {"name": "r²SCAN+U (U = 1.7 eV on Mn and 1.4 eV on Ti), with Löwdin's projections of the states", "program": "our DFT code", "known_error": "In our tests on eleven compounds of Cr to Ni, VASP's U, which acts on other orbitals than our DFT code's, gave the d states 1 to 9 points more of the valence edge, in one made the lowest empty state another band's, and moved the d states' centre up by up to 0.4 eV and the anion's p down by up to 0.6 in the five where those were compared, while another choice of orbitals often changes a share by 10 to 60% of itself."}, "notes": ["Our DFT code projects the states on free atoms' orbitals, made orthogonal by Löwdin's method, and our own script averages over energy, so counts and shares are approximate.", "A shell's centre is the mean energy of the middle 80% of its filled states, over all its element's atoms, and its marks are the means around their 10% and 90% points. Its count includes its share of the bonds, so a formally empty shell has one too.", "What a shell has below the lowest energy that is counted, as in the 2s bands of N, O and F, is left out, so its count can be short.", "Energies are from the valence-band top, and states are counted down to −12 eV. A shell may have gaps between its marks, so its centre is a mean and needn't be a level. Weight in a distant band can pull a mark far out, and the centre too.", "The U lowers the filled states of the shell that it acts on and raises the empty ones, so these figures depend on its size.", "The shares of the highest filled and the lowest empty state are means over any states that are degenerate with them. Those within 0.3 eV can differ, since a flatter band nearby can outweigh that state.", "The rest of the states lies in shells that aren't named, such as most elements' outer s, or in no orbital, as between the atoms. Most metals' empty p shells aren't projected on, so their neighbours' counts and shares take in part of that weight.", "The remaining notes are on the crystal's structure and ground state.", "In our tests on oxides, the gap in r²SCAN with a U missed measured ones by 0.5 eV on average, and was about as often too wide as too narrow.", "r²SCAN+U can choose the wrong magnetic order, or give one to a crystal that really has none."], "caution": "The crystal's structure or ground state is in some doubt; see the notes after the results.", "structure": {"cell": {"a": 5.686, "c": 8.936}, "sites": [["Mn", "6c", 0.1681, 0.8319, 0], ["Ti", "2b", "1/3", "2/3", 0.2821], ["O", "2a", 0, 0, 0.1032], ["O", "2b", "1/3", "2/3", 0.8908], ["O", "6c", 0.1653, 0.8347, 0.3874], ["O", "6c", 0.4805, 0.5195, 0.1206]], "relaxed_in": "r²SCAN+U (U = 1.7 eV on Mn and 1.4 eV on Ti)", "starting_structure": "a calculated one from the Alexandria database"}, "values": {"filled_shells": {"Mn 3d": {"electrons_per_atom": 4.8, "centre_eV": -3.86, "lower_mark_eV": -5.9, "upper_mark_eV": -1.3}, "Ti 3d": {"electrons_per_atom": 1.8, "centre_eV": -3.25, "lower_mark_eV": -5.2, "upper_mark_eV": -0.9}, "O 2p": {"electrons_per_atom": 4.9, "centre_eV": -2.78, "lower_mark_eV": -5.1, "upper_mark_eV": -0.6}}, "shares_within_0.3_eV_of_the_valence_band_top_percent": {"O 2p": 82, "Mn 3d": 15, "Ti 3d": 1, "the rest": 2}, "shares_within_0.3_eV_of_the_conduction_band_bottom_percent": {"Mn 3d": 47, "O 2p": 33, "Ti 3d": 13, "the rest": 6}, "shares_of_the_highest_filled_state_percent": {"O 2p": 81, "Mn 3d": 16, "Ti 3d": 2, "the rest": 2}, "shares_of_the_lowest_empty_state_percent": {"Mn 3d": 52, "O 2p": 31, "Ti 3d": 10, "the rest": 8}, "other_spins_edge_below_the_valence_band_top_eV": 0.35, "other_spins_edge_above_the_conduction_band_bottom_eV": 0.36, "top_and_bottom_have_opposite_spins": false}, "ground_state": {"method": "r²SCAN+U", "program": "our DFT code", "energy_above_hull_meV_per_atom": 49, "magnetic_order": "ferromagnetic"}, "notes_on_the_results": {"notes": ["The remaining notes are on the crystal's structure and ground state.", "Learned potentials relaxed some other structures of this formula and put them higher, and DFT didn't calculate them, so one may still be lower."]}, "run_times": {"this_property": ["Our DFT code, r²SCAN+U single point with density of states (24 atoms, 75 k-points, 847-point k-mesh for the density of states, spin-polarised): 62 s on 16 vCPUs (AMD EPYC)."]}}